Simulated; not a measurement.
{"formula": "CsPb(BF4)Br2", "space_group": "P-4m2", "property": "spin–orbit splittings at the band edges", "method": {"name": "r²SCAN with spin–orbit coupling", "program": "dft", "known_error": "In our tests on 11 semiconductors with no atom heavier than tellurium, r²SCAN's split-off energies were typically 5% under the measured ones (in Carrier and Wei, arXiv:cond-mat/0403409), while its gaps are usually too narrow, and its spin splittings have had only one test against measurement (Sakano et al., arXiv:1205.3005)."}, "notes": ["The bands, and so the gap, were made self-consistent with spin–orbit coupling, with no atom moved.", "Coordinates of k are in the reciprocal axes of the conventional cell.", "The remaining notes are on the crystal's structure and ground state.", "Without spin–orbit coupling, the gap in r²SCAN+rVV10 of a halide of Tl or Pb is typically about 10% too narrow.", "With spin–orbit coupling a gap in r²SCAN+rVV10 is usually too narrow, so it needn't be nearer the real one than the gap without."], "values": {"r²SCAN_gap_without_the_coupling_eV": 3.42, "r²SCAN_gap_with_the_coupling_eV": 2.35, "valence_top_at": "M", "conduction_bottom_at": "near k = (0.35, 0.35, 0.48)", "valence_spin_splitting_meV": 0, "valence_spin_splitting_coefficient_α_eV_Å": 0.22, "conduction_spin_splitting_meV": 1600}, "structure": {"cell": {"a": 5.623, "c": 6.669}, "sites": [["Cs", "1a", 0, 0, 0], ["Pb", "1c", 0.5, 0.5, 0.5], ["B", "1b", 0.5, 0.5, 0], ["Br", "2g", 0, 0.5, 0.3681], ["F", "4k", 0.2967, 0.5, 0.8777]], "relaxed_in": "r²SCAN+rVV10", "starting_structure": "a calculated one from the Alexandria database"}, "ground_state": {"method": "r²SCAN+rVV10", "program": "dft", "energy_above_hull_meV_per_atom": 28, "magnetic_order": "none"}, "notes_on_the_results": {"notes": ["Without the coupling, neither edge is a threefold level that lies clear of the other bands, so no split-off energy is given.", "Spins at the valence edge: the band's two branches lie within 1 meV of each other. Near M they part by 2αk, with a linear coefficient α of 0.22 eV Å across [0 0 1] and next to nothing along it. The spins turn the opposite way to k as k goes round the point, in Dresselhaus's pattern. Their component along any one axis makes up at most 50% of their squared length, with each direction of k weighted by its splitting squared. Rashba's pattern makes up 0% of the spins' squared length, with the same weights.", "Spins at the conduction edge: the next level's spin isn't opposed to the edge's. The edge and the nearest level with an opposed spin lie 1.58 eV apart. The edge is a valley away from the k-points at which time reversal makes them meet, so it has no linear coefficient. Of such points the band comes nearest to the edge at A, 219 meV higher, near which its branches part by 2αk, with α of 2.14 eV Å across [0 0 1] and next to nothing along it."]}, "run_times": {"this_property": ["r²SCAN single point, 2 runs (9 atoms): 8 s (48 k-points) and 17 s (192 k-points) on 4 vCPUs (Intel Xeon).", "r²SCAN single point with band energies, 3 runs (9 atoms, 48 k-points): from 10 s (bands at 10 k-points) to 17 s (bands at 40 k-points) on 4 vCPUs (Intel Xeon), summing to 39 s.", "r²SCAN+SOC single point with band energies (9 atoms, 48 k-points, with a search for the band edges over many further k-points): 16 s on 16 vCPUs (AMD EPYC).", "Together these used 8.5 vCPU-minutes."]}}